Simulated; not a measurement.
{"formula": "CrPHS", "space_group": "R3m", "property": "effective masses", "method": {"name": "r²SCAN+rVV10 without spin–orbit coupling or phonons, as the bare bands' conductivity masses, averaged over each edge's carriers at 300 K", "program": "The DFT code and BoltzTraP2 26.3.1", "known_error": "We have no test on the edges of a gap that may lie between d levels, whose masses depend strongly on the functional."}, "notes": ["A carrier's mass is the harmonic mean over directions.", "The distance to the next band is the least at one k-point, among the states within 0.1 eV of the edge.", "Values are capped at 50 mₑ. A heavier mass is only rough, and the interpolation's noise can make it far too light.", "Coordinates of k are in the reciprocal axes of the conventional cell."], "caution": "Some of these results are doubtful; see the notes after them.", "values": {"electron_mass_mₑ": 1.2, "electron_masses_by_direction_mₑ": {"in the ab plane": 0.8, "along c": "over 50"}, "electron_density_of_states_mass_mₑ": 4.6, "effective_density_of_conduction_states_at_300_K_per_cm3": 2.5e+20, "conduction_bottom_at": "near k = (0.33, 0.33, 0.04)", "distance_to_the_next_conduction_band_eV": 0.75, "hole_mass_mₑ": 1.4, "hole_masses_by_direction_mₑ": {"in the ab plane": 1.2, "along c": 2.8}, "hole_density_of_states_mass_mₑ": 3.6, "effective_density_of_valence_states_at_300_K_per_cm3": 1.7e+20, "valence_top_at": "zone-boundary point k = (0, 0, 1.5)", "distance_to_the_next_valence_band_eV": 1.11}, "structure": {"cell": {"a": 3.109, "c": 19.382}, "sites": [["Cr", "3a", 0, 0, 0], ["P", "3a", 0, 0, 0.4042], ["H", "3a", 0, 0, 0.4774], ["S", "3a", 0, 0, 0.26]], "relaxed_in": "r²SCAN+rVV10", "starting_structure": "a calculated one from the Alexandria database"}, "ground_state": {"method": "r²SCAN+rVV10", "program": "dft", "energy_above_hull_meV_per_atom": 207, "magnetic_order": "none"}, "notes_on_the_results": {"notes": ["Electrons, whose edge lies at a point near k = (0.33, 0.33, 0.04): 0.80 mₑ in the ab plane and 580 along c, with a harmonic mean of 1.20. Their density-of-states mass, with all bands and valleys, is 4.61 mₑ. At the edge's own wavevector, the next band lies 1.02 eV higher. Among the states within 0.1 eV of the edge, that vertical distance falls to about 0.75 eV.", "HSE06 puts the conduction bottom near k = (0.33, 0.33, 0.5), so the electrons' masses may differ from these.", "HSE06 puts the valence top near k = (0.33, 0.33, 0.5), so the holes' masses may differ from these.", "The remaining notes are on the crystal's structure and ground state.", "The crystal's relaxation began in space group Cm with 4 atoms in the primitive cell, and ended within 0.03 Å of the higher symmetry of space group R3m.", "At its size, the gap in r²SCAN+rVV10 is typically 20 to 40% too narrow, by our tests, and can be under half the real one."]}, "run_times": {"this_property": ["r²SCAN+rVV10 single point with band energies, 6 runs (4 atoms, 400 k-points): from 11 s (bands at 1 k-point) to 20 s (bands at 280 k-points) on 4 vCPUs (Intel Xeon), summing to 98 s.", "BoltzTraP2, band interpolation and Boltzmann transport (4 atoms, 2 bands, 778 irreducible k-points): 28 s on 4 vCPUs (AMD EPYC).", "Together these used 8.4 vCPU-minutes."]}}